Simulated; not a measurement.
{"formula": "BaSn(SO4)2", "space_group": "P-3", "property": "electronic permittivity and Born charges", "method": {"name": "HSE06 perturbation theory, with the ions held, on the structure from r²SCAN", "program": "dft", "known_error": "In our tests of HSE06 on 19 crystals without moments, the electronic permittivity was typically 2% from the measured one, and at worst 35% too low."}, "notes": ["The indices and the reflectance, at normal incidence, hold well below the gap and above the vibrations, and the polarisability is by Clausius and Mossotti's relation. A single permittivity is a mean over directions, and the single index and the reflectance follow from the mean electronic permittivity. The principal indices are listed lowest first, and the birefringence is their spread.", "Tensors have x along a and y in the plane of a and b, and a Born tensor is that of the atom at its site's listed position, with a row for each direction of the field. An element's sites are numbered in the structure's order.", "The structure's stability wasn't tested in HSE06.", "The values leave out spin–orbit coupling.", "The remaining notes are on the crystal's structure and ground state.", "The gap in r²SCAN is typically 20 to 30% too narrow, by our tests."], "structure": {"cell": {"a": 5.154, "c": 8.264}, "sites": [["Ba", "1a", 0, 0, 0], ["Sn", "1b", 0, 0, 0.5], ["S", "2d", "1/3", "2/3", 0.2274], ["O", "2d", "1/3", "2/3", 0.0482], ["O", "6g", 0.0926, 0.3704, 0.2849]], "relaxed_in": "r²SCAN", "starting_structure": "a calculated one from the Alexandria database"}, "values": {"electronic_permittivity": 2.87, "refractive_index": 1.69, "principal_refractive_indices": [1.685, 1.685, 1.712], "birefringence": 0.027, "reflectance_below_the_gap": 0.066, "electronic_polarisability_Å3_per_formula_unit": 17.4, "electronic_permittivity_tensor": [[2.84, 0, 0], [0, 2.84, 0], [0, 0, 2.93]], "born_charges_e": [{"site": "Ba", "mean": 2.74, "tensor": [[2.65, 0.06, 0], [-0.06, 2.65, 0], [0, 0, 2.91]]}, {"site": "Sn", "mean": 3.48, "tensor": [[2.95, 0.26, 0], [-0.26, 2.95, 0], [0, 0, 4.52]]}, {"site": "S", "mean": 4.02, "tensor": [[4.37, -0.68, 0], [0.68, 4.37, 0], [0, 0, 3.31]]}, {"site": "O1", "mean": -1.71, "tensor": [[-1.4, 0.16, 0], [-0.16, -1.4, 0], [0, 0, -2.33]]}, {"site": "O2", "mean": -1.8, "tensor": [[-0.95, -0.11, 0.08], [-0.34, -2.89, 0.94], [0.04, 0.73, -1.57]]}]}, "ground_state": {"method": "r²SCAN", "program": "dft", "energy_above_hull_meV_per_atom": 91, "magnetic_order": "none"}, "run_times": {"this_property": ["HSE06 single point (12 atoms, 18 k-points): 15 s on 16 vCPUs (Intel Xeon).", "HSE06 DFPT permittivity and Born charges with their ground state (12 atoms, 18 k-points, further k-points of its own for the field's response): 80 s on 16 vCPUs (Intel Xeon).", "Together these used 25 vCPU-minutes."]}}